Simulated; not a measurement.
{"formula": "Ti2Co", "space_group": "I4/mmm", "property": "relaxed structure and formation energy", "method": {"name": "r²SCAN", "program": "dft", "known_error": "On magnetic metals in our tests, it missed measured formation enthalpies by 0.08 eV per atom and volumes by 2% on average. Its competing phases and elements may have used any of our builds. Put on one zero, their energies agreed within 0.13 meV per atom in nine of ten, but about one magnetic run in fifty ended in another state."}, "notes": ["A learned potential took the relaxation's first steps, and DFT finished it. No distortion of lower symmetry was looked for, except any that an order of spins or orbitals brings, so the crystal may be unstable against one.", "The hull is built from a list of measured and predicted phases of these elements, in the same method. Most of those were relaxed by a learned potential and then loosely by DFT, which in a few left the potential's cell as it was.", "In our tests the cohesive energies of 22 transition metals missed by 0.4 eV per atom on average, and a compound carries its elements' errors in proportion.", "The states at the Fermi level are averaged over about 0.1 eV.", "The formation energy is relative to ω-Ti (lower in r²SCAN than its usual form) and ferromagnetic fcc Co (lower in r²SCAN than its usual form).", "r²SCAN puts the magnetic metals Cr, Fe and Co too low in energy beside many of their compounds, so one that has been made can seem unstable, most of all where that element is among its competing phases. In our tests, the formation energies of CoSb, Co₂P, Zr₂Co, HfCo₂, FeGe, FeSi and Cr₃Si lay about 0.1 to 0.2 eV per atom above measured ones, but those of Pt's alloys with Cr or Fe (CrPt₃, FePt, FePt₃ and Fe₃Pt) lay about as far below.", "r²SCAN can give a metal moments that are too large, or that the real one lacks, and can choose the wrong order."], "structure": {"cell": {"a": 3.003, "c": 9.611}, "sites": [["Ti", "4e", 0, 0, 0.3452], ["Co", "2a", 0, 0, 0]], "relaxed_in": "r²SCAN", "before_relaxation": {"source": "a calculated one from the Open Quantum Materials Database", "space_group": "I4/mmm", "cell": {"a": 2.988, "c": 9.576}, "sites": [["Ti", "4e", 0, 0, 0.3442], ["Co", "2a", 0, 0, 0]]}}, "values": {"formation_energy_eV_per_atom": -0.258, "energy_above_hull_meV_per_atom": 14, "cohesive_energy_eV_per_atom": 4.96, "band_gap_eV": 0.0, "states_at_fermi_level_per_eV_per_atom": 0.77, "unenhanced_sommerfeld_coefficient_mJ_per_K2_per_mol_of_atoms": 1.81, "density_g_per_cm3": 5.93, "volume_Å3_per_atom": 14.44, "magnetic_order": "ferromagnetic", "kind_of_order_is_decided_in_this_method": true, "net_moment_μB_per_formula_unit": 0.56, "dimensions_of_bonding": 3, "is_polar": false, "nearest_neighbours_Å": {"Ti–Co": 2.59}, "neighbours": {"Ti": "4 Co at 2.59 Å and 9 Ti (4 at 2.80, 1 at 2.98 and 4 at 3.00 Å)", "Co": "8 Ti at 2.59 Å and 4 Co at 3.00 Å"}, "lowest_mixture_of_other_formulas": [{"formula": "TiCo", "space_group": "Pm-3m", "share_of_atoms": 0.667, "formation_energy_eV_per_atom": -0.408, "structure_is_from": "the Materials Project"}, {"formula": "Ti", "share_of_atoms": 0.333}], "energy_above_that_mixture_meV_per_atom": 14}, "measured": ["Measured on Ti2Co (Fd-3m): Sommerfeld coefficient 1.95 mJ/(K² mol of atoms) (by heat capacity, on a single crystal).", "Measured on Ti2Co (Fd-3m): band gap 0 eV (a metal, no gap).", "Measured on Ti2Co (Fd-3m): volume 12.70 Å³/atom (diffraction)."], "notes_on_the_results": {"notes": ["Learned potentials relaxed some other structures of this formula and put them higher, and DFT didn't calculate them, so one may still be lower. The nearest are in space groups Fd-3m and I4/mcm, and are estimated to lie about 40 and 95 meV per atom higher.", "The relaxed crystal is itself among the listed phases, one built by analogy with a form of Ti₂Rh."]}, "run_times": {"relaxation_and_ground_state": ["The learned potential PET-OMat, first guess at the structure, which DFT may not use (3 atoms): 10 s on 4 vCPUs (Intel Xeon).", "r²SCAN single point, 9 runs: from 6 s (3 atoms, 800 k-points, light settings) to 19 s (6 atoms, 400 k-points, spin-polarised, light settings) on 4 vCPUs (AMD EPYC), summing to 96 s.", "r²SCAN single point, 4 runs (spin-polarised): from 6 s (12 atoms, 288 k-points, light settings) to 28 s (12 atoms, 1,568 k-points) on 16 vCPUs (AMD EPYC), summing to 59 s.", "r²SCAN relaxation (3 atoms, 972 k-points, spin-polarised, 6 steps): 18 s on 4 vCPUs (AMD EPYC).", "r²SCAN relaxation, 5 runs (spin-polarised): from 9 s (6 atoms, 432 k-points, 5 steps) to 53 s (12 atoms, 1,568 k-points, 5 steps) on 16 vCPUs, summing to 1.8 min.", "r²SCAN single point with band energies (3 atoms, 6,272 k-points, bands at 544 k-points, spin-polarised): 10 s on 16 vCPUs (AMD EPYC).", "Together these used 55 vCPU-minutes."]}}